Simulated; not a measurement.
{"material": "amorphous Hf₃₅Ti₃₄Sc₃₁ oxide", "nominal_atomic_percent": {"Hf": 12.3, "O": 64.85, "Sc": 10.9, "Ti": 11.95}, "how_its_cells_were_made": "The learned potential PET-MAD-S 1.6 cooled 6 melts of about 100 atoms (starting temperature 3700 to 4500 K) at 82 to 98 K/ps, with its pressure corrected to DFT's, to 45% of their starting temperature, and then to 300 K in a few ps. VASP, in r²SCAN+rVV10 without spin, then relaxed each glass's atoms and volume at 0 K. Springs kept the hot anions from pairing. So fast a quench leaves more disorder than a real glass has, and the composition may really crystallise or unmix.", "cell": "Number 1 of 6. One cell's values scatter about the glass's.", "atoms_in_the_cell": {"Hf": 12, "O": 63, "Sc": 10, "Ti": 12}, "structure": {"method": "A learned potential's quench, last relaxed in r²SCAN+rVV10 by our DFT code.", "cubic_cell_side_angstrom": 10.467, "positions_angstrom": {"Hf": [[1.45, 8.15, 6.96], [0.74, 5.39, 9.75], [3.88, 6.95, 8.98], [1.78, 8.51, 3.64], [8.89, 8.69, 4.56], [4.03, 10.25, 1.98], [4.86, 7.88, 4.98], [6.36, 4.92, 8.17], [6.38, 7.84, 2.02], [3.51, 3.19, 8.7], [9.63, 6.11, 6.86], [3.63, 4.94, 5.88]], "O": [[4.33, 0.93, 4.83], [5.26, 1.36, 2.34], [2.66, 8.91, 8.56], [10.35, 9.13, 0.48], [0.07, 7.54, 2.84], [9.89, 2.38, 4.68], [7.46, 3.54, 4.81], [1.03, 7.08, 5.27], [5.0, 9.01, 3.26], [4.82, 3.84, 7.17], [5.35, 6.07, 5.93], [7.27, 4.9, 10.07], [5.2, 6.59, 0.99], [5.23, 2.62, 9.76], [7.76, 8.11, 0.15], [4.03, 4.43, 1.83], [7.23, 3.77, 1.97], [1.94, 4.36, 4.7], [4.78, 9.36, 6.68], [7.5, 3.13, 8.06], [4.69, 8.62, 9.73], [5.92, 9.65, 1.01], [9.91, 6.32, 0.45], [8.15, 9.04, 2.63], [1.78, 1.62, 5.43], [3.19, 0.26, 0.02], [3.14, 6.72, 7.1], [8.72, 0.01, 5.87], [5.91, 0.05, 8.72], [2.75, 8.41, 1.81], [1.97, 2.41, 2.33], [0.55, 9.9, 7.97], [1.96, 3.63, 9.99], [7.69, 1.65, 0.13], [9.91, 1.83, 2.15], [2.56, 9.22, 5.53], [6.47, 1.29, 6.16], [7.58, 1.38, 3.53], [8.43, 0.91, 8.27], [7.97, 6.49, 1.99], [6.11, 6.81, 3.72], [10.2, 4.65, 5.69], [8.85, 6.65, 4.78], [10.23, 2.34, 7.22], [3.33, 6.96, 4.01], [5.98, 6.93, 8.6], [0.64, 6.78, 8.22], [7.71, 5.65, 6.92], [9.94, 3.81, 0.29], [4.47, 4.98, 9.34], [3.43, 1.21, 7.82], [6.88, 8.81, 5.27], [1.72, 5.24, 2.37], [2.25, 3.89, 7.2], [9.88, 4.67, 8.38], [2.44, 6.46, 10.26], [9.51, 4.5, 2.8], [7.63, 8.94, 7.91], [0.44, 1.39, 10.06], [2.37, 10.44, 3.14], [9.73, 8.24, 6.59], [4.37, 3.77, 4.34], [0.12, 9.73, 4.18]], "Sc": [[8.36, 2.08, 6.17], [5.76, 2.19, 4.22], [9.41, 2.75, 8.99], [0.74, 1.09, 3.66], [5.6, 4.34, 0.71], [0.33, 5.67, 3.92], [3.27, 6.46, 1.72], [7.15, 0.56, 1.79], [1.23, 9.99, 9.88], [7.12, 5.57, 4.9]], "Ti": [[3.17, 0.5, 5.98], [8.46, 4.98, 1.16], [2.83, 3.87, 3.05], [9.25, 9.89, 7.52], [0.87, 3.19, 6.07], [6.57, 8.53, 9.4], [8.69, 2.92, 3.31], [6.5, 10.0, 6.62], [6.74, 1.7, 9.12], [4.01, 10.16, 8.94], [9.43, 7.9, 1.36], [0.71, 2.57, 0.9]]}}, "density": {"method": "The volume that VASP's r²SCAN+rVV10 gave after the learned potential's quench.", "known_error": "It was 4% from the measured density (root mean square) in 45 oxide glasses and dense films.", "g_per_cm3": 6.04}, "thermal_conductivity": {"method": "Calculated by the harmonic theory of Allen and Feldman, in r²SCAN+rVV10 without spin, by our plane-wave PAW DFT code. That relaxed the cell's atoms again at its volume, to 0.003 eV/Å, and found its force constants by perturbation theory, at 500 eV and Γ. They were interpolated to 4×4×4 wavevectors, with the long-ranged forces of the Born charges. A mode's diffusivity sums its couplings to the others by the heat flux, and we gave that sum's delta function a Gaussian's standard deviation of 1.2 meV, which is four spacings of the lower half of the modes. The modes have Bose–Einstein statistics, and the structure is frozen at every temperature. Anharmonicity, the long free paths of sound waves, any electrons' heat and a film's interfaces are left out.", "known_error": "It usually reads low, and it failed its check on films. For about 55 bulk oxide glasses at room temperature, it gave a median 0.8 of the measured value, and 0.65 to 1.1 for eight in ten. About a quarter of those were measured as diffusivities, which we multiplied by our own heat capacities. For 19 oxide and nitride films the median was 0.8 too, but that range was 0.5 to 1.6, and it predicted the changes between one laboratory's films no better than assuming none. In–Zn and In–Ga–Zn oxides read 0.45 to 0.75, and no oxide of Hf or Zr could be checked. Other temperatures are nearly unchecked, and the cold values can be much lower still, as Si₃N₄'s was at 100 K.", "at_300_k_w_per_m_k": 1.0, "along_x_y_and_z_at_300_k_w_per_m_k": [1.07, 0.939, 1.0], "by_temperature_w_per_m_k": {"100 K": 0.432, "150 K": 0.646, "200 K": 0.806, "250 K": 0.922, "300 K": 1.0, "400 K": 1.11, "500 K": 1.17, "600 K": 1.2}}, "dielectric_response": {"method": "Perturbation theory in r²SCAN+rVV10 by our DFT code, on a shifted 2×2×2 mesh, with the ions' part from the harmonic modes at Γ. One soft mode can dominate that part in a cell.", "known_error": "These weren't themselves checked against measurements. In 356 oxide cells both constants were a median 2% above those of a method in VASP, whose static constant erred by about 25% against measured oxides. That one was 1.6 to 1.8 times too high for five of nine films with much La or Zr, and only 0.4 to 0.6 of the four highest measured constants, those of Nb₂O₅, SrTa₂O₆, LaLuO₃ and a bismuth borate.", "electronic_dielectric_constant": 4.75, "static_dielectric_constant": 24.7, "mean_born_charges_e": {"Hf": 5.11, "O": -2.54, "Sc": 3.95, "Ti": 4.91}}, "run_times": ["r²SCAN+rVV10 relaxation, perturbation theory with a field and Allen–Feldman sums in our DFT code (97 atoms): 556 s on 16 vCPUs (AMD EPYC)."]}